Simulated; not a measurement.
{"molecule": "SiClBr2", "what": "The cross section and rate for the ionisation of dibromochlorosilyl radical by electrons, with its polarisability, in the gas", "formula": "Br2ClSi", "about": "Each species is calculated as one molecule in vacuum, in its lowest form found. Molecules are chosen to fill series, and some have never been made.", "series": ["The ions of MClBr2, in the gas", "The ions of SiBr2X, in the gas", "The ions of SiClX2, in the gas", "The ions of SiClₙBr2, in the gas", "The ions of SiCl₃₋ₙBrₙ, in the gas", "The ions of SiClBrₙ, in the gas"], "method": {"structure": "The lowest form found of the neutral, a doublet, from starts that the learned potential OrbMol-v2 proposed. It was relaxed in ωB97X-D3(BJ), in PySCF.", "cross_section": "The binary-encounter-Bethe (BEB) model of Kim and Rudd (Phys. Rev. A 50, 3954), a formula with no fitted constant, on the binding and kinetic energies of Hartree–Fock orbitals from PySCF 2.15.1. Those are in def2-TZVP. The level with the largest share (92%) of the orbital that ωB97X-D3(BJ)'s ion lacks is moved to ωB97M-V's vertical ionisation energy, as is any that lies above that, and the others keep Hartree–Fock's energies, which are often too deep. The rates depend strongly on those levels, so they're rougher than the peak. It's the total over all the ions that a collision gives, but leaves out excitation followed by autoionisation. Orbitals of like energies are listed together. Atoms beyond Ne have that basis uncontracted, and SBKJC core potentials, after Huo and Kim (Chem. Phys. Lett. 319, 576). Ionisation from those cores is left out.", "on_G₀W₀'s_levels": "The same sum, on ωB97X-D3(BJ)'s orbitals in that basis, with their binding energies from PySCF's G₀W₀ (density-fitted, by analytic continuation), and with no level moved. Each estimates a band of the photoelectron spectrum, without spin–orbit coupling, though beyond about 20 eV a real band often breaks up into satellites. Levels that DFT puts deeper than 40 eV only keep DFT's energies, and are marked so. A level's make-up is Löwdin's, in the free atoms' orbitals. Each spin has levels of its own, which only roughly stand for the ion's multiplets.", "dipole_and_polarisability": "ωB97M-V without its VV10 term, in PySCF, with all electrons in x2c-TZVPPall and diffuse functions. The polarisability is the electronic part alone, from the dipole in small static fields."}, "checks_against_measurements": ["On 13 measured peak cross sections of main-group molecules (etchants, CO2 and halides of Si, Ga, Ge and Sn), BEB on Hartree–Fock's levels is off by a mean of 1.54 Å² (20.6%), and it misses the limits that were set beforehand (20% in values, 50% in their differences, and 85% of those with the right sign). Its mean signed error is -9.8%, and its largest is 3.71 Å². Its differences between related molecules are 38% off, and 10 of the 11 that are clearly not zero have the right sign. On those 13, BEB on G₀W₀'s levels is off by 22.7%, and misses the limits too. On 7 more (alcohols, oxides of nitrogen and C2H2), which are too few to judge, the two are off by 12.5% and 20.6%, or 16.1% and 19.5% with a rough value for SiMe4.", "The rates, and the cross sections away from the peak, aren't checked.", "On 240 measured photoelectron bands up to 20 eV, of 50 small closed-shell molecules with no metal (matched in order), G₀W₀ is off by a mean of 0.24 eV (1.6%) and at most 1.0 eV, which passes the limit of 3% that was set beforehand. On 58 measured first bands of closed shells, many with heavy atoms, G₀W₀ is off by a mean of 0.15 eV (1.3%) and at most 0.5 eV, which passes the limit of 3% that was set beforehand. Radicals' aren't checked.", "On 16 measured polarisabilities (of hydrides, halides, three metallocenes and OsO4), ωB97M-V is off by a mean of 0.31 Å³ (3.6%), which passes the limit of 6% that was set beforehand, as do its trends. It had no case like this one, so this counts as unchecked."], "vertical_ionisation_energy_eV": {"ωB97M-V": 8.75, "PBE0-D3(BJ)": 8.87, "r²SCAN-D4": 8.86, "B2GP-PLYP-D3(BJ)": 8.79, "CCSD(T)": 8.8}, "Hartree–Fock_orbitals_[binding_eV,kinetic_eV,electrons]": [[9.9, 18.8, 1, "moved to the ionisation energy"], [11.6, 19.4, 2], [11.9, 18.9, 2], [12.2, 19.2, 2], [12.5, 17.5, 1], [12.9, 18.2, 1], [12.9, 21.6, 1], [13.2, 21.6, 1], [13.8, 20.2, 1], [14.6, 18.3, 2], [14.9, 18.8, 2], [15.3, 20.2, 1], [18.2, 16.1, 1], [19.2, 14.6, 1], [28.7, 13.3, 3], [29.2, 12.9, 1], [30.7, 13.2, 2]], "BEB_cross_section_Å²": {"10 eV": 0.155, "12 eV": 0.459, "15 eV": 2.22, "20 eV": 5.75, "30 eV": 10.1, "50 eV": 13.1, "70 eV": 13.4, "100 eV": 12.6, "200 eV": 9.5, "500 eV": 5.33, "1000 eV": 3.17}, "its_peak": {"eV": 64, "Å²": 13.5}, "BEB_rate_coefficient_for_Maxwellian_electrons_m³_per_s": {"kT = 2 eV": {"value": 3.7e-16, "with_the_methods'_highest_and_lowest_ionisation_energies": [3.6e-16, 3.7e-16]}, "kT = 3 eV": {"value": 3.1e-15, "with_the_methods'_highest_and_lowest_ionisation_energies": [3e-15, 3.1e-15]}, "kT = 5 eV": {"value": 2e-14, "with_the_methods'_highest_and_lowest_ionisation_energies": [2e-14, 2e-14]}, "kT = 10 eV": {"value": 1e-13, "with_the_methods'_highest_and_lowest_ionisation_energies": [1e-13, 1e-13]}}, "on_G₀W₀'s_levels": {"G₀W₀_levels_[binding_eV,kinetic_eV,electrons,make-up]": [[9.1, 18.8, 1, "34% Br 4p, 30% Si 3p"], [11.1, 19.9, 2, "93% Br 4p"], [11.3, 19.2, 2, "92% Br 4p"], [11.6, 19.9, 2, "74% Br 4p, 22% Cl 3p"], [11.9, 18.0, 1, "83% Br 4p"], [12.2, 18.5, 1, "73% Br 4p, 22% Cl 3p"], [12.4, 21.7, 2, "57% Cl 3p, 40% Br 4p"], [13.0, 19.0, 1, "63% Cl 3p, 21% Br 4p"], [13.4, 17.8, 1, "53% Cl 3p, 22% Si 3p"], [14.0, 17.9, 2, "52% Br 4p, 24% Cl 3p"], [14.1, 19.8, 1, "42% Cl 3p, 35% Br 4p"], [14.4, 20.2, 1, "46% Cl 3p, 32% Br 4p"], [17.0, 15.6, 1, "28% Br 4p, 28% Si 3s"], [17.5, 14.8, 1, "34% Si 3s, 26% Br 4p"], [24.7, 13.7, 3, "80% Br 4s"], [25.0, 13.6, 1, "65% Br 4s, 20% Cl 3s"], [26.1, 12.7, 2, "62% Cl 3s"]], "BEB_cross_section_Å²": {"10 eV": 0.1, "12 eV": 0.582, "15 eV": 2.85, "20 eV": 6.73, "30 eV": 11.4, "50 eV": 14.6, "70 eV": 14.8, "100 eV": 13.8, "200 eV": 10.3, "500 eV": 5.74, "1000 eV": 3.4}, "its_peak": {"eV": 62, "Å²": 14.9}, "BEB_rate_coefficient_for_Maxwellian_electrons_m³_per_s": {"kT = 2 eV": 4.3e-16, "kT = 3 eV": 3.6e-15, "kT = 5 eV": 2.3e-14, "kT = 10 eV": 1.2e-13}, "agreement": "Its first level, at 9.10 eV, is 4% above ωB97M-V's vertical ionisation energy without its spin–orbit shift. Its peak is 11% above that on Hartree–Fock's levels, and its rate at kT = 3 eV is 18% above theirs."}, "in_ωB97M-V": {"dipole_moment_D": 0.56, "mean_polarisability_Å³": 12.7}, "atoms_in_ωB97X-D3(BJ)_Å": "Si 0.000 0.000 0.000; Cl 1.485 -1.181 -0.749; Br 0.697 2.088 0.049; Br -0.495 -0.664 2.040", "run_times": ["ωB97X-D3(BJ) relaxations of a neutral species, with its vibrations, and its single points in four functionals and with spin–orbit coupling, and its ions at that structure, its Hartree–Fock orbitals and its dipole in small fields, in PySCF (4 atoms): 468 s on 4 vCPUs (AMD EPYC).", "ωB97X-D3(BJ) single points of a neutral and its cation, with the neutral's Hartree–Fock orbitals and G0W0 levels, in PySCF (4 atoms): 67 s on 4 vCPUs (AMD EPYC)."]}